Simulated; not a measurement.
{"formula": "La2Ti2O7", "space_group": "P2_1", "property": "permittivity and refractive index", "units": {}, "notes": ["The starting structure is a measured one from the Crystallography Open Database, with 44 atoms in the primitive cell.", "A method without structure_from relaxed the crystal itself. Its time sums all of its runs on this crystal, with any search of magnetic orders. A method with structure_from starts from that ground state, whose runs its time leaves out, and so does one with relaxed_again_from, which then relaxes the crystal by its own method. Runs on elements and free atoms, which many crystals share, are mostly left out too. Machines differ, so like runs' times can differ severalfold. K-points are counted before symmetry."], "notes_on_several_methods": [{"methods": ["B3LYP", "HSE06", "HSE06+D3", "HSEsol", "PBE0", "r²SCAN0", "r²SCANh"], "note": "The force constants come from a coarser k-mesh than usual, and are corrected by the change that r²SCAN shows between the two."}, {"methods": ["B3LYP", "HSE06", "HSE06+D3", "HSEsol", "PBE0", "r²SCAN0", "r²SCANh"], "note": "Those differ slightly, which adds to the error of any difference between the runs, and can by itself fail a check."}], "caution": "Some of these results are doubtful; see the notes after them.", "calculated": {"the local density approximation": [{"method": "LDA", "program": "dft", "structure_from": "LDA", "calculation": "the dielectric response", "qualified_as": {"refractive index": "of the electrons alone, at long wavelengths", "birefringence": "of the electrons alone, at long wavelengths; in size"}, "values": {"static permittivity": 53.7, "electronic permittivity": 5.79, "refractive index": 2.41, "birefringence": 0.116}, "details": {"static permittivity": "a mean over directions, with 69.3 along a, 48.6 across it in the plane of a and b, and 43.2 normal to that of the calculated P2_1 cell", "electronic permittivity": "a mean over directions, with 6 along a, 5.92 across it in the plane of a and b, and 5.44 normal to that of the calculated P2_1 cell", "refractive index": "a mean over directions, with 2.45 along a, 2.43 across it in the plane of a and b, and 2.33 normal to that of the calculated P2_1 cell"}, "vCPU_hours": 18, "longest_run": "LDA DFPT Γ-point phonons with their ground state (44 atoms, 120 k-points): 61 min on 16 vCPUs (Intel Xeon)"}], "GGAs": [{"method": "BLYP", "program": "dft", "structure_from": "BLYP", "calculation": "the dielectric response", "qualified_as": {"refractive index": "of the electrons alone, at long wavelengths", "birefringence": "of the electrons alone, at long wavelengths; in size"}, "caution": "Some of these results are doubtful; see the notes after them.", "values": {"static permittivity": 59.7, "electronic permittivity": 5.26, "refractive index": 2.29, "birefringence": 0.137}, "details": {"static permittivity": "a mean over directions, with 113 along a, 37.4 across it in the plane of a and b, and 29.2 normal to that of the calculated P2_1 cell", "electronic permittivity": "a mean over directions, with 5.57 along a, 5.25 across it in the plane of a and b, and 4.95 normal to that of the calculated P2_1 cell", "refractive index": "a mean over directions, with 2.36 along a, 2.29 across it in the plane of a and b, and 2.22 normal to that of the calculated P2_1 cell"}, "vCPU_hours": 1.1, "longest_run": "BLYP DFPT Γ-point phonons, permittivity and Born charges with their ground state (44 atoms, 18 k-points, further k-points of its own for the field's response): 4.3 min on 16 vCPUs (AMD EPYC)"}, {"method": "PBE", "program": "dft", "structure_from": "PBE", "calculation": "the dielectric response", "qualified_as": {"refractive index": "of the electrons alone, at long wavelengths", "birefringence": "of the electrons alone, at long wavelengths; in size"}, "values": {"static permittivity": 68.4, "electronic permittivity": 5.53, "refractive index": 2.35, "birefringence": 0.136}, "details": {"static permittivity": "a mean over directions, with 114 along a, 56.4 across it in the plane of a and b, and 34.5 normal to that of the calculated P2_1 cell", "electronic permittivity": "a mean over directions, with 5.81 along a, 5.6 across it in the plane of a and b, and 5.18 normal to that of the calculated P2_1 cell", "refractive index": "a mean over directions, with 2.41 along a, 2.37 across it in the plane of a and b, and 2.28 normal to that of the calculated P2_1 cell"}, "vCPU_hours": 25, "longest_run": "PBE DFPT Γ-point phonons, permittivity and Born charges with their ground state (44 atoms, 32 k-points, 128-point k-mesh for the field's response in a reduced basis): 93 min on 16 vCPUs (AMD EPYC)"}, {"method": "PBEsol", "program": "dft", "structure_from": "PBEsol", "calculation": "the dielectric response", "qualified_as": {"refractive index": "of the electrons alone, at long wavelengths", "birefringence": "of the electrons alone, at long wavelengths; in size"}, "caution": "Some of these results are doubtful; see the notes after them.", "values": {"static permittivity": 58.0, "electronic permittivity": 5.73, "refractive index": 2.39, "birefringence": 0.125}, "details": {"static permittivity": "a mean over directions, with 84.3 along a, 50.7 across it in the plane of a and b, and 39.1 normal to that of the calculated P2_1 cell", "electronic permittivity": "a mean over directions, with 5.96 along a, 5.85 across it in the plane of a and b, and 5.37 normal to that of the calculated P2_1 cell", "refractive index": "a mean over directions, with 2.44 along a, 2.42 across it in the plane of a and b, and 2.32 normal to that of the calculated P2_1 cell"}, "vCPU_hours": 1.9, "longest_run": "PBEsol DFPT Γ-point phonons, permittivity and Born charges with their ground state (44 atoms, 32 k-points, further k-points of its own for the field's response): 7.2 min on 16 vCPUs (Intel Xeon)"}, {"method": "revPBE", "program": "dft", "structure_from": "revPBE", "calculation": "the dielectric response", "qualified_as": {"refractive index": "of the electrons alone, at long wavelengths", "birefringence": "of the electrons alone, at long wavelengths; in size"}, "caution": "Some of these results are doubtful; see the notes after them.", "values": {"static permittivity": 59.9, "electronic permittivity": 5.34, "refractive index": 2.31, "birefringence": 0.139}, "details": {"static permittivity": "a mean over directions, with 108 along a, 40.7 across it in the plane of a and b, and 30.4 normal to that of the calculated P2_1 cell", "electronic permittivity": "a mean over directions, with 5.66 along a, 5.36 across it in the plane of a and b, and 5.02 normal to that of the calculated P2_1 cell", "refractive index": "a mean over directions, with 2.38 along a, 2.32 across it in the plane of a and b, and 2.24 normal to that of the calculated P2_1 cell"}, "vCPU_hours": 2.0, "longest_run": "revPBE DFPT Γ-point phonons, permittivity and Born charges with their ground state (44 atoms, 18 k-points, further k-points of its own for the field's response): 7.5 min on 16 vCPUs (Intel Xeon)"}, {"method": "RPBE", "program": "dft", "structure_from": "RPBE", "calculation": "the dielectric response", "qualified_as": {"refractive index": "of the electrons alone, at long wavelengths", "birefringence": "of the electrons alone, at long wavelengths; in size"}, "caution": "Some of these results are doubtful; see the notes after them.", "values": {"static permittivity": 56.7, "electronic permittivity": 5.28, "refractive index": 2.3, "birefringence": 0.141}, "details": {"static permittivity": "a mean over directions, with 106 along a, 35.1 across it in the plane of a and b, and 28.6 normal to that of the calculated P2_1 cell", "electronic permittivity": "a mean over directions, with 5.6 along a, 5.29 across it in the plane of a and b, and 4.95 normal to that of the calculated P2_1 cell", "refractive index": "a mean over directions, with 2.37 along a, 2.3 across it in the plane of a and b, and 2.22 normal to that of the calculated P2_1 cell"}, "vCPU_hours": 1.2, "longest_run": "RPBE DFPT Γ-point phonons, permittivity and Born charges with their ground state (44 atoms, 18 k-points, further k-points of its own for the field's response): 4.6 min on 16 vCPUs (Intel Xeon)"}], "GGAs with dispersion forces": [{"method": "PBE+D3", "program": "dft", "structure_from": "PBE+D3", "calculation": "the dielectric response", "qualified_as": {"refractive index": "of the electrons alone, at long wavelengths", "birefringence": "of the electrons alone, at long wavelengths; in size"}, "values": {"static permittivity": 60.0, "electronic permittivity": 5.63, "refractive index": 2.37, "birefringence": 0.129}, "details": {"static permittivity": "a mean over directions, with 94.7 along a, 49.2 across it in the plane of a and b, and 36.1 normal to that of the calculated P2_1 cell", "electronic permittivity": "a mean over directions, with 5.88 along a, 5.74 across it in the plane of a and b, and 5.27 normal to that of the calculated P2_1 cell", "refractive index": "a mean over directions, with 2.42 along a, 2.4 across it in the plane of a and b, and 2.3 normal to that of the calculated P2_1 cell"}, "vCPU_hours": 35, "longest_run": "PBE+D3 DFPT Γ-point phonons, permittivity and Born charges with their ground state (44 atoms, 32 k-points, 128-point k-mesh for the field's response in a reduced basis): 2.2 h on 16 vCPUs (Intel Xeon)"}, {"method": "revPBE+D3", "program": "dft", "structure_from": "revPBE+D3", "calculation": "the dielectric response", "qualified_as": {"refractive index": "of the electrons alone, at long wavelengths", "birefringence": "of the electrons alone, at long wavelengths; in size"}, "caution": "Some of these results are doubtful; see the notes after them.", "values": {"static permittivity": 58.9, "electronic permittivity": 5.6, "refractive index": 2.37, "birefringence": 0.129}, "details": {"static permittivity": "a mean over directions, with 93.7 along a, 47.9 across it in the plane of a and b, and 35.3 normal to that of the calculated P2_1 cell", "electronic permittivity": "a mean over directions, with 5.85 along a, 5.72 across it in the plane of a and b, and 5.24 normal to that of the calculated P2_1 cell", "refractive index": "a mean over directions, with 2.42 along a, 2.39 across it in the plane of a and b, and 2.29 normal to that of the calculated P2_1 cell"}, "vCPU_hours": 1.4, "longest_run": "revPBE+D3 DFPT Γ-point phonons, permittivity and Born charges with their ground state (44 atoms, 32 k-points, further k-points of its own for the field's response): 5.4 min on 16 vCPUs (Intel Xeon)"}], "meta-GGAs": [{"method": "r²SCAN", "program": "dft", "structure_from": "r²SCAN", "calculation": "the dielectric response", "qualified_as": {"refractive index": "of the electrons alone, at long wavelengths", "birefringence": "of the electrons alone, at long wavelengths; in size"}, "values": {"static permittivity": 61.5, "electronic permittivity": 5.17, "refractive index": 2.27, "birefringence": 0.11}, "details": {"static permittivity": "a mean over directions, with 92.7 along a, 52 across it in the plane of a and b, and 39.9 normal to that of the calculated P2_1 cell", "electronic permittivity": "a mean over directions, with 5.36 along a, 5.27 across it in the plane of a and b, and 4.87 normal to that of the calculated P2_1 cell", "refractive index": "a mean over directions, with 2.32 along a, 2.3 across it in the plane of a and b, and 2.21 normal to that of the calculated P2_1 cell"}, "vCPU_hours": 8.3, "longest_run": "r²SCAN DFPT Γ-point phonons with their ground state (44 atoms, 72 k-points): 27 min on 16 vCPUs (AMD EPYC)"}, {"method": "r²SCAN", "program": "dft", "structure_from": "r²SCAN+rVV10", "calculation": "the dielectric response", "qualified_as": {"refractive index": "of the electrons alone, at long wavelengths", "birefringence": "of the electrons alone, at long wavelengths; in size"}, "values": {"electronic permittivity": 5.21, "refractive index": 2.28, "birefringence": 0.107}, "details": {"electronic permittivity": "a mean over directions, with 5.39 along a, 5.32 across it in the plane of a and b, and 4.9 normal to that of the calculated P2_1 cell", "refractive index": "a mean over directions, with 2.32 along a, 2.31 across it in the plane of a and b, and 2.21 normal to that of the calculated P2_1 cell"}, "vCPU_hours": 4.7, "longest_run": "r²SCAN+rVV10 finite-difference Γ-point phonons with their ground state (44 atoms, 18 k-points): 17 min on 16 vCPUs (AMD EPYC)", "time_is_shared_with": ["r²SCAN+rVV10"]}, {"method": "r²SCAN", "program": "dft", "structure_from": "r²SCAN+D4", "calculation": "the dielectric response", "qualified_as": {"refractive index": "of the electrons alone, at long wavelengths", "birefringence": "of the electrons alone, at long wavelengths; in size"}, "values": {"electronic permittivity": 5.18, "refractive index": 2.28, "birefringence": 0.109}, "details": {"electronic permittivity": "a mean over directions, with 5.37 along a, 5.3 across it in the plane of a and b, and 4.88 normal to that of the calculated P2_1 cell", "refractive index": "a mean over directions, with 2.32 along a, 2.3 across it in the plane of a and b, and 2.21 normal to that of the calculated P2_1 cell"}, "vCPU_hours": 4.1, "longest_run": "r²SCAN+D4 finite-difference Γ-point phonons with their ground state (44 atoms, 18 k-points): 14 min on 16 vCPUs (AMD EPYC)", "time_is_shared_with": ["r²SCAN+D4"]}, {"method": "r²SCAN+D3", "program": "dft", "structure_from": "r²SCAN+D3", "calculation": "the dielectric response", "qualified_as": {"refractive index": "of the electrons alone, at long wavelengths", "birefringence": "of the electrons alone, at long wavelengths; in size"}, "values": {"static permittivity": 56.4, "electronic permittivity": 5.2, "refractive index": 2.28, "birefringence": 0.108}, "details": {"static permittivity": "a mean over directions, with 79.1 along a, 50.1 across it in the plane of a and b, and 40 normal to that of the calculated P2_1 cell", "electronic permittivity": "a mean over directions, with 5.38 along a, 5.31 across it in the plane of a and b, and 4.89 normal to that of the calculated P2_1 cell", "refractive index": "a mean over directions, with 2.32 along a, 2.31 across it in the plane of a and b, and 2.21 normal to that of the calculated P2_1 cell"}, "vCPU_hours": 12, "longest_run": "r²SCAN+D3 DFPT Γ-point phonons with their ground state (44 atoms, 72 k-points): 40 min on 16 vCPUs (Intel Xeon)"}, {"method": "r²SCAN+D4", "program": "dft", "structure_from": "r²SCAN+D4", "calculation": "the dielectric response", "values": {"static permittivity": 57.3}, "details": {"static permittivity": "a mean over directions, with 82 along a, 50.4 across it in the plane of a and b, and 39.5 normal to that of the calculated P2_1 cell"}, "vCPU_hours": 4.1, "longest_run": "r²SCAN+D4 finite-difference Γ-point phonons with their ground state (44 atoms, 18 k-points): 14 min on 16 vCPUs (AMD EPYC)", "time_is_shared_with": ["r²SCAN"]}, {"method": "r²SCAN+rVV10", "program": "dft", "structure_from": "r²SCAN+rVV10", "calculation": "the dielectric response", "values": {"static permittivity": 55.5}, "details": {"static permittivity": "a mean over directions, with 76.3 along a, 49.9 across it in the plane of a and b, and 40.3 normal to that of the calculated P2_1 cell"}, "vCPU_hours": 4.7, "longest_run": "r²SCAN+rVV10 finite-difference Γ-point phonons with their ground state (44 atoms, 18 k-points): 17 min on 16 vCPUs (AMD EPYC)", "time_is_shared_with": ["r²SCAN"]}], "hybrid functionals": [{"method": "B3LYP", "program": "dft", "structure_from": "B3LYP", "calculation": "the dielectric response", "qualified_as": {"refractive index": "of the electrons alone, at long wavelengths", "birefringence": "of the electrons alone, at long wavelengths; in size"}, "caution": "Some of these results are doubtful; see the notes after them.", "values": {"static permittivity": 52.7, "electronic permittivity": 4.62, "refractive index": 2.15, "birefringence": 0.0936}, "details": {"static permittivity": "a mean over directions, with 84.5 along a, 43.9 across it in the plane of a and b, and 29.6 normal to that of the calculated P2_1 cell", "electronic permittivity": "a mean over directions, with 4.8 along a, 4.68 across it in the plane of a and b, and 4.4 normal to that of the calculated P2_1 cell", "refractive index": "a mean over directions, with 2.19 along a, 2.16 across it in the plane of a and b, and 2.1 normal to that of the calculated P2_1 cell"}, "vCPU_hours": 198, "longest_run": "B3LYP DFPT Γ-point phonons with their ground state (44 atoms, 9 k-points): 5.8 h on 32 vCPUs (Intel Xeon)"}, {"method": "HSE06", "program": "dft", "structure_from": "HSE06", "calculation": "the dielectric response", "qualified_as": {"refractive index": "of the electrons alone, at long wavelengths", "birefringence": "of the electrons alone, at long wavelengths; in size"}, "caution": "Some of these results are doubtful; see the notes after them.", "values": {"static permittivity": 54.9, "electronic permittivity": 4.71, "refractive index": 2.17, "birefringence": 0.088}, "details": {"static permittivity": "a mean over directions, with 78.5 along a, 50.8 across it in the plane of a and b, and 35.3 normal to that of the calculated P2_1 cell", "electronic permittivity": "a mean over directions, with 4.84 along a, 4.82 across it in the plane of a and b, and 4.46 normal to that of the calculated P2_1 cell", "refractive index": "a mean over directions, with 2.2 along a, 2.2 across it in the plane of a and b, and 2.11 normal to that of the calculated P2_1 cell"}, "vCPU_hours": 38, "longest_run": "HSE06 DFPT Γ-point phonons with their ground state (44 atoms, 9 k-points): 55 min on 32 vCPUs (Intel Xeon)"}, {"method": "HSE06+D3", "program": "dft", "structure_from": "HSE06+D3", "calculation": "the dielectric response", "qualified_as": {"refractive index": "of the electrons alone, at long wavelengths", "birefringence": "of the electrons alone, at long wavelengths; in size"}, "caution": "Some of these results are doubtful; see the notes after them.", "values": {"static permittivity": 46.8, "electronic permittivity": 4.79, "refractive index": 2.19, "birefringence": 0.0885}, "details": {"static permittivity": "a mean over directions, with 57.2 along a, 45.2 across it in the plane of a and b, and 37.9 normal to that of the calculated P2_1 cell", "electronic permittivity": "a mean over directions, with 4.9 along a, 4.93 across it in the plane of a and b, and 4.54 normal to that of the calculated P2_1 cell", "refractive index": "a mean over directions, with 2.21 along a, 2.22 across it in the plane of a and b, and 2.13 normal to that of the calculated P2_1 cell"}, "vCPU_hours": 31, "longest_run": "HSE06+D3 DFPT Γ-point phonons with their ground state (44 atoms, 8 k-points): 40 min on 32 vCPUs (AMD EPYC)"}, {"method": "HSEsol", "program": "dft", "structure_from": "HSEsol", "calculation": "the dielectric response", "qualified_as": {"refractive index": "of the electrons alone, at long wavelengths", "birefringence": "of the electrons alone, at long wavelengths; in size"}, "caution": "Some of these results are doubtful; see the notes after them.", "values": {"static permittivity": 50.6, "electronic permittivity": 4.81, "refractive index": 2.19, "birefringence": 0.0878}, "details": {"static permittivity": "a mean over directions, with 63.6 along a, 47.9 across it in the plane of a and b, and 40.3 normal to that of the calculated P2_1 cell", "electronic permittivity": "a mean over directions, with 4.92 along a, 4.94 across it in the plane of a and b, and 4.56 normal to that of the calculated P2_1 cell", "refractive index": "a mean over directions, with 2.22 along a, 2.22 across it in the plane of a and b, and 2.14 normal to that of the calculated P2_1 cell"}, "vCPU_hours": 93, "longest_run": "HSEsol DFPT Γ-point phonons with their ground state (44 atoms, 9 k-points): 2.5 h on 32 vCPUs (AMD EPYC)"}, {"method": "PBE0", "program": "dft", "structure_from": "PBE0", "calculation": "the dielectric response", "qualified_as": {"refractive index": "of the electrons alone, at long wavelengths", "birefringence": "of the electrons alone, at long wavelengths; in size"}, "caution": "Some of these results are doubtful; see the notes after them.", "values": {"static permittivity": 55.5, "electronic permittivity": 4.69, "refractive index": 2.16, "birefringence": 0.0862}, "details": {"static permittivity": "a mean over directions, with 80.5 along a, 50.6 across it in the plane of a and b, and 35.3 normal to that of the calculated P2_1 cell", "electronic permittivity": "a mean over directions, with 4.82 along a, 4.79 across it in the plane of a and b, and 4.45 normal to that of the calculated P2_1 cell", "refractive index": "a mean over directions, with 2.19 along a, 2.19 across it in the plane of a and b, and 2.11 normal to that of the calculated P2_1 cell"}, "vCPU_hours": 83, "longest_run": "PBE0 DFPT Γ-point phonons with their ground state (44 atoms, 9 k-points): 2.4 h on 32 vCPUs (AMD EPYC)"}, {"method": "r²SCAN with independent particles and HSE06's gap", "program": "dft", "structure_from": "r²SCAN", "calculation": "an absorption spectrum", "qualified_as": {"electronic permittivity": "a mean over directions"}, "notes": ["r²SCAN misplaces the f levels of La, so the transitions from or to them are unreliable."], "values": {"electronic permittivity": 4.75}, "vCPU_hours": 5.8, "longest_run": "r²SCAN single point with independent-particle optics (44 atoms, 36 k-points, 260 empty bands): 18 min on 16 vCPUs (AMD EPYC)", "time_is_shared_with": ["r²SCAN with independent particles and HSE06's gap, at 589 nm", "r²SCAN with independent particles and HSE06's gap, at long wavelengths"]}, {"method": "r²SCAN with independent particles and HSE06's gap, at 589 nm", "program": "dft", "structure_from": "r²SCAN", "calculation": "an absorption spectrum", "qualified_as": {"refractive index": "a mean over directions", "birefringence": "in size"}, "notes": ["r²SCAN misplaces the f levels of La, so the transitions from or to them are unreliable."], "values": {"refractive index": 2.24, "birefringence": 0.0592}, "vCPU_hours": 5.8, "longest_run": "r²SCAN single point with independent-particle optics (44 atoms, 36 k-points, 260 empty bands): 18 min on 16 vCPUs (AMD EPYC)", "time_is_shared_with": ["r²SCAN with independent particles and HSE06's gap", "r²SCAN with independent particles and HSE06's gap, at long wavelengths"]}, {"method": "r²SCAN with independent particles and HSE06's gap, at long wavelengths", "program": "dft", "structure_from": "r²SCAN", "calculation": "an absorption spectrum", "qualified_as": {"refractive index": "a mean over directions", "birefringence": "in size"}, "notes": ["r²SCAN misplaces the f levels of La, so the transitions from or to them are unreliable."], "values": {"refractive index": 2.18, "birefringence": 0.0546}, "vCPU_hours": 5.8, "longest_run": "r²SCAN single point with independent-particle optics (44 atoms, 36 k-points, 260 empty bands): 18 min on 16 vCPUs (AMD EPYC)", "time_is_shared_with": ["r²SCAN with independent particles and HSE06's gap", "r²SCAN with independent particles and HSE06's gap, at 589 nm"]}, {"method": "r²SCAN0", "program": "dft", "structure_from": "r²SCAN0", "calculation": "the dielectric response", "qualified_as": {"refractive index": "of the electrons alone, at long wavelengths", "birefringence": "of the electrons alone, at long wavelengths; in size"}, "caution": "Some of these results are doubtful; see the notes after them.", "values": {"static permittivity": 52.8, "electronic permittivity": 4.52, "refractive index": 2.13, "birefringence": 0.0764}, "details": {"static permittivity": "a mean over directions, with 66.7 along a, 49.5 across it in the plane of a and b, and 42.3 normal to that of the calculated P2_1 cell", "electronic permittivity": "a mean over directions, with 4.63 along a, 4.63 across it in the plane of a and b, and 4.31 normal to that of the calculated P2_1 cell", "refractive index": "a mean over directions, with 2.15 along a, 2.15 across it in the plane of a and b, and 2.08 normal to that of the calculated P2_1 cell"}, "vCPU_hours": 115, "longest_run": "r²SCAN0 DFPT Γ-point phonons with their ground state (44 atoms, 9 k-points): 3.3 h on 32 vCPUs (AMD EPYC)"}, {"method": "r²SCANh", "program": "dft", "structure_from": "r²SCANh", "calculation": "the dielectric response", "qualified_as": {"refractive index": "of the electrons alone, at long wavelengths", "birefringence": "of the electrons alone, at long wavelengths; in size"}, "caution": "Some of these results are doubtful; see the notes after them.", "values": {"static permittivity": 57.6, "electronic permittivity": 4.86, "refractive index": 2.2, "birefringence": 0.0939}, "details": {"static permittivity": "a mean over directions, with 82.2 along a, 50.5 across it in the plane of a and b, and 40.1 normal to that of the calculated P2_1 cell", "electronic permittivity": "a mean over directions, with 5.01 along a, 4.97 across it in the plane of a and b, and 4.6 normal to that of the calculated P2_1 cell", "refractive index": "a mean over directions, with 2.24 along a, 2.23 across it in the plane of a and b, and 2.14 normal to that of the calculated P2_1 cell"}, "vCPU_hours": 81, "longest_run": "r²SCANh DFPT Γ-point phonons with their ground state (44 atoms, 9 k-points): 2.3 h on 32 vCPUs (AMD EPYC)"}]}, "notes_on_the_results": {"notes_on_several_methods": [{"methods": ["BLYP", "PBEsol", "revPBE", "RPBE", "revPBE+D3"], "note": "The k-mesh may be coarse for the vibrations. It wasn't refined further, since a small error in their forces would change the static permittivity by under 4%."}, {"methods": ["B3LYP", "HSE06", "HSE06+D3", "HSEsol", "PBE0", "r²SCAN0", "r²SCANh"], "note": "The field's k-mesh was a little too coarse. So the response is corrected by two thirds of the change that r²SCAN shows from that mesh to a converged one, since HSE06's electronic permittivity changed by about that share in our tests."}]}}